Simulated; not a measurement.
{"formula": "MnFeGa2", "space_group": "Pmmm", "property": "relaxed structure and formation energy", "method": {"name": "r²SCAN", "program": "dft", "known_error": "On magnetic metals in our tests, it missed measured formation enthalpies by 0.08 eV per atom and volumes by 2% on average. Its competing phases and elements may have used any of our builds. Put on one zero, their energies agreed within 0.13 meV per atom in nine of ten, but about one magnetic run in fifty ended in another state."}, "notes": ["DFT took every step of the relaxation. No distortion of lower symmetry was looked for, except any that an order of spins or orbitals brings, so the crystal may be unstable against one.", "The hull is built from a list of measured and predicted phases of these elements, in the same method. Most of those were relaxed by a learned potential and then loosely by DFT, which in a few left the potential's cell as it was.", "In our tests the cohesive energies of 22 transition metals missed by 0.4 eV per atom on average, and a compound carries its elements' errors in proportion.", "The states at the Fermi level are averaged over about 0.1 eV.", "The formation energy is relative to antiferromagnetic δ-Mn (lower in r²SCAN than its usual form), ferromagnetic bcc Fe and α-Ga.", "Our list of phases has no other structure of this formula, so none was compared.", "r²SCAN puts the magnetic metals Cr, Fe and Co too low in energy beside many of their compounds, so one that has been made can seem unstable, most of all where that element is among its competing phases. In our tests, the formation energies of CoSb, Co₂P, Zr₂Co, HfCo₂, FeGe, FeSi and Cr₃Si lay about 0.1 to 0.2 eV per atom above measured ones, but those of Pt's alloys with Cr or Fe (CrPt₃, FePt, FePt₃ and Fe₃Pt) lay about as far below.", "r²SCAN can give a metal moments that are too large, or that the real one lacks, and can choose the wrong order."], "caution": "Some of these results are doubtful; see the notes after them.", "structure": {"cell": {"a": 2.701, "b": 3.707, "c": 5.377}, "sites": [["Mn", "1a", 0, 0, 0], ["Fe", "1c", 0, 0, 0.5], ["Ga", "2t", 0.5, 0.5, 0.2534]], "relaxed_in": "r²SCAN", "before_relaxation": {"source": "a calculated one from the Alexandria database", "space_group": "P4/mmm", "cell": {"a": 2.905, "c": 5.98}, "sites": [["Mn", "1a", 0, 0, 0], ["Fe", "1b", 0, 0, 0.5], ["Ga", "2h", 0.5, 0.5, 0.2671]]}}, "values": {"formation_energy_eV_per_atom": -0.169, "energy_above_hull_meV_per_atom": 12, "cohesive_energy_eV_per_atom": 3.56, "band_gap_eV": 0.0, "states_at_fermi_level_per_eV_per_atom": 0.28, "unenhanced_sommerfeld_coefficient_mJ_per_K2_per_mol_of_atoms": 0.65, "density_g_per_cm3": 7.72, "volume_Å3_per_atom": 13.46, "magnetic_order": "antiferromagnetic", "kind_of_order_is_decided_in_this_method": true, "net_moment_μB_per_formula_unit": 0.0, "dimensions_of_bonding": 3, "is_polar": false, "nearest_neighbours_Å": {"Fe–Ga": 2.65, "Mn–Ga": 2.67}, "neighbours": {"Mn": "8 Ga at 2.67 Å, 2 Fe at 2.69 Å and 2 Mn at 2.70 Å [cuboctahedron]", "Fe": "8 Ga at 2.65 Å, 2 Mn at 2.69 Å and 2 Fe at 2.70 Å [cuboctahedron]", "Ga": "4 Fe at 2.65 Å, 4 Ga (1 at 2.65, 2 at 2.70 and 1 at 2.73 Å) and 4 Mn at 2.67 Å [cuboctahedron]"}, "lowest_mixture_of_other_formulas": [{"formula": "MnFe6Ga6", "space_group": "Immm", "share_of_atoms": 0.5, "formation_energy_eV_per_atom": -0.147, "structure_is_from": "Alexandria"}, {"formula": "MnGa", "space_group": "P4/mmm", "share_of_atoms": 0.423, "formation_energy_eV_per_atom": -0.236, "structure_is_from": "the Materials Project"}, {"formula": "FeGa3", "space_group": "P4_2/mnm", "share_of_atoms": 0.077, "formation_energy_eV_per_atom": -0.103, "structure_is_from": "the Materials Project"}], "energy_above_that_mixture_meV_per_atom": 12}, "notes_on_the_results": {"notes": ["The crystal's relaxation began in space group P4/mmm with 4 atoms in the primitive cell, and didn't keep that symmetry.", "Started from a learned potential's guess instead, DFT relaxes the crystal into another form, which isn't clearly lower.", "The pattern of the opposed spins is in doubt, since the order that was lowest in rougher runs seems to lack a change of structure by which the ground state gained.", "It has no gap, as the valence and conduction bands overlap, by at least 0.59 eV."]}, "run_times": {"relaxation_and_ground_state": ["The learned potential PET-OMat, first guess at the structure, which DFT may not use (4 atoms): 11 s on 4 vCPUs (AMD EPYC).", "r²SCAN single point, 35 runs (spin-polarised): from 8 s (4 atoms, 576 k-points, light settings) to 33 s (16 atoms, 196 k-points, light settings) on 4 vCPUs (Intel Xeon), summing to 7.9 min.", "r²SCAN single point, 4 runs (spin-polarised): from 8 s (16 atoms, 160 k-points, light settings) to 28 s (8 atoms, 1,944 k-points) on 16 vCPUs (Intel Xeon), summing to 77 s.", "r²SCAN relaxation, 7 runs (4 atoms, spin-polarised): from 8 s (294 k-points, 2 steps) to 45 s (720 k-points, 13 steps) on 4 vCPUs (Intel Xeon), summing to 2.5 min.", "r²SCAN relaxation, 9 runs (spin-polarised): from 9 s (8 atoms, 360 k-points, 2 steps) to 36 s (8 atoms, 1,944 k-points, 4 steps) on 16 vCPUs (Intel Xeon), summing to 3.1 min.", "r²SCAN single point (8 atoms, 294 k-points, spin-polarised, light settings): 52 s on 4 vCPUs (Intel Xeon).", "r²SCAN single point with band energies, 5 runs (8 atoms, 1,944 k-points, spin-polarised): from 29 s (bands at 41 k-points) to 49 s (bands at 352 k-points) on 16 vCPUs (Intel Xeon), summing to 3.3 min.", "Together these used 2.8 vCPU-hours."]}}